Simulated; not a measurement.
{"formula": "Mg6Rh2Ag", "space_group": "P-3m1", "property": "Bader charges", "method": {"name": "r²SCAN, with Bader's analysis of the density", "program": "our DFT code", "known_error": "In our tests on over 100 crystals, our DFT code's and VASP's mean charges of an element differed by 0.01 e in the median, and by about 0.3 e at most, in perchlorates, where our DFT code's match a calculation with all the electrons."}, "notes": ["Sites are numbered by element in the order of the structure's list, and are given only where an element's atoms differ by 0.05 e or more.", "A Bader charge is not an oxidation state: in a salt it's usually smaller, and in an alloy it also counts how the atoms share the space.", "Our own script averages the atoms' charges, and gives any maximum of the density on a bond between two like atoms of a non-metal or metalloid to those atoms.", "Electrons between the atoms, as in an electride, count as an atom's unless the density has a maximum there."], "structure": {"cell": {"a": 4.576, "c": 8.531}, "sites": [["Mg", "2c", 0, 0, 0.3076], ["Mg", "2d", "1/3", "2/3", 0.0997], ["Mg", "2d", "1/3", "2/3", 0.4404], ["Rh", "2d", "1/3", "2/3", 0.7633], ["Ag", "1a", 0, 0, 0]], "relaxed_in": "r²SCAN", "starting_structure": "a calculated one from the Alexandria database"}, "values": {"mean_charges_e": {"Mg": 1.48, "Rh": -3.66, "Ag": -1.54}, "charges_of_unlike_sites_e": {"Mg1": 1.47, "Mg2": 1.55, "Mg3": 1.41}, "mean_basin_volumes_Å3": {"Mg": 6.6, "Rh": 43.6, "Ag": 27.6}}, "ground_state": {"method": "r²SCAN", "program": "our DFT code", "energy_above_hull_meV_per_atom": 46, "magnetic_order": "none"}, "run_times": {"this_property": ["Our DFT code, r²SCAN single point with Bader charges (9 atoms, 726 k-points): 20 s on 4 vCPUs (AMD EPYC)."]}}